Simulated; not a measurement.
{"formula": "Rb3Au7", "space_group": "Cmmm", "property": "Seebeck coefficient against doping and temperature", "of": {"carriers": "holes"}, "method": {"name": "Boltzmann equation at a constant relaxation time, on r²SCAN's bands with spin–orbit coupling", "program": "The DFT code and BoltzTraP2 26.3.1", "known_error": "In our tests on six undoped semimetals at 300 K, it had the wrong sign in four, and missed the measured coefficients by 9 to 177 μV/K. In later tests with the DFT code on ScAs and WSi₂, whose bands overlap by over 1 eV, it had the right signs, and missed their small coefficients by up to 7 μV/K. Our only test on a doped crystal whose bands overlap by over 0.1 eV in r²SCAN was Cu₃SbSe₄, which is really a semiconductor, and there it missed measured coefficients by up to 340 μV/K."}, "notes": ["Each mass is that of one parabolic band with as many holes and the same conductivity or Seebeck coefficient. Those are of the holes alone, and count the undoped crystal's own among them.", "The values without an axis are for grains of all orientations side by side.", "While one sign of carrier conducts, the coefficient depends on how the relaxation time changes with energy, and not on its length. The second set of values has scattering in proportion to the density of states, which in doped crystals missed measurements by more, nearly always falling short, and sometimes had the wrong sign. Among undoped semimetals it had the measured sign in CoSi, NbP, NbAs, TaAs and ScAs, but on r²SCAN's bands not in Fe₂VAl.", "Doping only moves the Fermi level in the static crystal's bands, which is crude at 10²¹ per cm³. Phonon drag and polarons are left out, and whether the crystal can be so doped or so heated isn't calculated."], "caution": "Some of these results are doubtful; see the notes after them.", "structure": {"cell": {"a": 5.613, "b": 13.428, "c": 7.308}, "sites": [["Rb", "2a", 0, 0, 0], ["Rb", "4j", 0, 0.1631, 0.5], ["Au", "2c", 0.5, 0, 0.5], ["Au", "4e", 0.25, 0.25, 0], ["Au", "8n", 0, 0.3919, 0.1966]], "relaxed_in": "r²SCAN", "starting_structure": "a measured one from the Crystallography Open Database"}, "values": {"net_doping_per_cm3": [1e+18, 1e+19, 1e+20, 1e+21], "seebeck_coefficient_microvolt_per_K": {"300 K": [-2, -2, -2, -2], "600 K": [-3, -3, -3, -1], "900 K": [-2, -2, -2, 1]}, "seebeck_coefficient_with_scattering_by_density_of_states_microvolt_per_K": {"300 K": [-7, -7, -7, -4], "600 K": [-9, -9, -9, -2], "900 K": [-4, -5, -5, 0]}, "seebeck_coefficient_by_axis_microvolt_per_K": {"a": {"300 K": [-9, -9, -9, -4], "600 K": [-17, -17, -16, -8], "900 K": [-22, -22, -21, -11]}, "b": {"300 K": [9, 9, 10, 16], "600 K": [19, 19, 20, 25], "900 K": [27, 27, 28, 31]}, "c": {"300 K": [-4, -4, -5, -10], "600 K": [-7, -7, -8, -13], "900 K": [-7, -7, -8, -11]}}, "conductivity_over_relaxation_time_1e18_per_ohm_m_s": {"300 K": [190, 190, 190, 190], "600 K": [190, 190, 190, 190], "900 K": [190, 190, 190, 190]}, "conductivity_over_relaxation_time_by_axis_1e18_per_ohm_m_s": {"a": {"300 K": [98, 98, 96, 87], "600 K": [99, 99, 98, 88], "900 K": [100, 100, 100, 91]}, "b": {"300 K": [130, 130, 130, 160], "600 K": [130, 130, 130, 160], "900 K": [140, 140, 140, 160]}, "c": {"300 K": [360, 360, 350, 320], "600 K": [350, 350, 350, 320], "900 K": [340, 340, 340, 320]}}, "undoped_seebeck_coefficient_microvolt_per_K": {"300 K": -2, "600 K": -3, "900 K": -2}, "undoped_seebeck_coefficient_with_scattering_by_density_of_states_microvolt_per_K": {"300 K": -7, "600 K": -9, "900 K": -4}, "undoped_seebeck_coefficient_by_axis_microvolt_per_K": {"a": {"300 K": -9, "600 K": -17, "900 K": -22}, "b": {"300 K": 9, "600 K": 19, "900 K": 27}, "c": {"300 K": -4, "600 K": -7, "900 K": -7}}, "undoped_conductivity_over_relaxation_time_1e18_per_ohm_m_s": {"300 K": 190, "600 K": 190, "900 K": 190}, "undoped_conductivity_over_relaxation_time_by_axis_1e18_per_ohm_m_s": {"a": {"300 K": 98, "600 K": 99, "900 K": 100}, "b": {"300 K": 130, "600 K": 130, "900 K": 140}, "c": {"300 K": 360, "600 K": 350, "900 K": 340}}, "undoped_carriers_of_each_sign_per_cm3": {"300 K": 8.2e+20, "600 K": 8.5e+20, "900 K": 9.1e+20}, "fermi_level_below_the_valence_band_top_eV": {"300 K": [0.64, 0.65, 0.66, 0.77], "600 K": [0.64, 0.64, 0.66, 0.77], "900 K": [0.64, 0.64, 0.65, 0.77]}, "conductivity_mass_in_electron_masses": {"300 K": [0.29, 0.29, 0.3, 0.31], "600 K": [0.29, 0.29, 0.3, 0.32], "900 K": [0.3, 0.3, 0.3, 0.33]}, "seebeck_mass_in_electron_masses": {"300 K": [0.68, 0.68, 0.71, 0.98], "600 K": [0.69, 0.69, 0.72, 0.88], "900 K": [0.69, 0.69, 0.71, 0.8]}, "highest_power_factor_over_relaxation_time_1e10_W_per_m_K2_s": {"900 K": 0.019}, "doping_at_that_power_factor_per_cm3": {"900 K": 1e+21}, "seebeck_coefficient_at_that_power_factor_microvolt_per_K": {"900 K": 1}, "overlap_of_these_bands_eV": 0.99}, "ground_state": {"method": "r²SCAN", "program": "dft", "energy_above_hull_meV_per_atom": 0, "magnetic_order": "none"}, "notes_on_the_results": {"notes": ["The undoped crystal's own electrons and holes change the coefficient by 10 μV/K or more up to 10²¹ per cm³ at 300 K, up to 10²¹ at 600 K and up to 10²¹ at 900 K, and the second set's often at heavier doping and lower temperature too. Those values, of which some even have their sign reversed, hang on the overlap, and on giving electrons and holes the same relaxation time. r²SCAN can close a real gap. HSE06 gives these bands no gap.", "The bands have an overlap of 0.99 eV, against an overlap of 1.07 eV without spin–orbit coupling. A narrow gap or an overlap can change much with the method, and these results with it.", "Within 0.3 eV of their top, the valence bands have maxima at the zone-boundary point k = (0, 1, 0.5) (one valley) and at Γ (one valley, 0.02 eV lower). Here k is in the reciprocal axes of the conventional cell. Valleys with a barrier of under 15 meV between them count as one.", "BoltzTraP2 interpolated the bands from 727 k-points that symmetry leaves distinct, and misses further points in and around the overlap by about 7 meV.", "If the real crystal has a gap, even HSE06 may leave it too narrow or closed, since the structure was relaxed without one, which can move the bonds that set it.", "The undoped values hang on the overlap, and the coefficient above all on the assumption that electrons and holes have the same relaxation time.", "The highest power factor is sought among the dopings of 10¹⁷ to 10²¹ per cm³ that give the coefficient the carriers' own sign, and leave the Fermi level within 0.5 eV of the overlap. At 900 K it is still rising at one of those limits. At 300 and 600 K there is no such doping. At 900 K its coefficient is under 100 μV/K in size, so the carriers' own conduction of heat would leave a poor thermoelectric."]}, "run_times": {"this_property": ["r²SCAN+SOC single point with band energies, 6 runs (10 atoms, 216 k-points): from 18 s (bands at 37 k-points) to 2.2 min (bands at 207 k-points) on 16 vCPUs, summing to 8.3 min.", "BoltzTraP2, band interpolation and Boltzmann transport (10 atoms, 7 bands, 727 irreducible k-points): 16 s on 4 vCPUs (AMD EPYC).", "BoltzTraP2, band interpolation and search for valleys (10 atoms, 7 bands, 727 irreducible k-points): 14 s on 4 vCPUs (AMD EPYC).", "Together these used 2.2 vCPU-hours."]}}